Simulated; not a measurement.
{"formula": "CaTa2O6", "space_group": "Pnma", "property": "relaxed structure and ground state", "method": {"name": "B3LYP", "program": "dft", "in_general": "The crystal is relaxed with density functional theory in a plane-wave PAW code, using B3LYP, a hybrid functional that was fitted to molecules, with a fifth of exact exchange, with spin. DFT starts from a learned potential's guess (PET-MAD or PET-OMat) where that lies near the starting structure, and from the starting structure too where the guess goes far. A few collinear magnetic orders are tried wherever a moment survives, and the relaxation keeps the starting symmetry unless such an order lowers it. All this is at 0 K, for perfectly ordered crystals, without zero-point energy, spin–orbit coupling, a Hubbard U or long-range dispersion forces. Here r²SCAN relaxes each crystal first and searches its magnetic orders. B3LYP then relaxes it again on a coarser k-mesh, and its energy is corrected to the usual mesh by the change that r²SCAN shows between the two. In HSE06, where we tested it, that leaves an error of about 2 meV per atom in an insulator, and up to 20 in a metal. Where both functionals give a crystal no moments and a gap of over 0.15 eV, and r²SCAN shows that the coarser mesh displaces its structure, that is corrected in the same way."}, "structure": {"cell": {"a": 11.213, "b": 7.559, "c": 5.423}, "sites": [["Ca", "4c", 0.0397, 0.25, 0.0413], ["Ta", "8d", 0.1412, 0.5054, 0.5348], ["O", "4c", 0.1436, 0.25, 0.4476], ["O", "4c", 0.3773, 0.25, 0.1561], ["O", "8d", 0.023, 0.5391, 0.272], ["O", "8d", 0.2146, 0.0586, 0.8632]], "relaxed_in": "B3LYP", "starting_structure": "a measured one from the Crystallography Open Database", "before_relaxation": {"space_group": "Pnma", "cell": {"a": 11.068, "b": 7.505, "c": 5.378}, "sites": [["Ca", "4c", 0.042, 0.25, 0.04], ["Ta", "8d", 0.1412, 0.5056, 0.5376], ["O", "4c", 0.146, 0.25, 0.467], ["O", "4c", 0.378, 0.25, 0.162], ["O", "8d", 0.024, 0.535, 0.275], ["O", "8d", 0.213, 0.049, 0.883]]}}, "values": {"volume_Å3_per_atom": 12.77, "density_g_per_cm3": 7.2, "formation_energy_eV_per_atom": -3.322, "band_gap_eV": 5.33, "least_direct_gap_eV": 5.33, "magnetic_order": "none"}, "measured": ["Measured at an unlisted temperature: a = 11.068 Å, b = 7.505 Å and c = 5.378 Å (Acta Chemica Scandinavica, 1963; COD 9012587). The relaxed volume is 2.9% larger. In the measured cell, the relaxed fractional coordinates put every atom within 0.13 Å of its measured place."], "notes_on_the_results": {"notes": ["Relaxed CaTa₂O₆: space group Pnma, 36 atoms in the primitive cell, 12.77 Å³ per atom, 7.20 g/cm³", "Neighbours: Ca has 8 O at 2.43 to 2.62 Å. Ta has 6 O at 1.91 to 2.14 Å [TaO₆ octahedron, uneven bonds, angles 78 to 101°]. O1 has 2 Ta at 1.99 Å (152° apart) and 1 Ca at 2.49 Å. O2 has 2 Ta at 1.97 Å (139° apart) and 1 Ca at 2.45 Å. O3 has 2 Ta at 1.96 and 2.14 Å (102° apart) and 2 Ca at 2.43 and 2.52 Å. O4 has 2 Ta at 1.91 and 2.02 Å (136° apart) and 1 Ca at 2.62 Å. The shortest Ta–Ta distance is 3.19 Å, Ca–Ta 3.49 Å and Ca–Ca 3.91 Å.", "Formation energy: −3.322 eV per atom, from fcc Ca (space group Fm-3m), bcc Ta (space group Im-3m) and O₂ molecules.", "Magnetism: no moments.", "r²SCAN had relaxed the crystal to 12.40 Å³ per atom.", "Band gap (B3LYP): 5.33 eV, direct, at Γ. The valence bands are as high at a point near k = (0, 0.25, 0), to within 0.01 eV. On this structure r²SCAN's gap is 3.97 eV, and its least direct gap is 3.98 eV. Here k is in the reciprocal axes of the conventional cell."]}, "run_times": {"this_calculation": ["The learned potential PET-MAD, first guess at the structure, which DFT may not use (36 atoms): 13 s on 4 vCPUs (AMD EPYC).", "r²SCAN single point, 3 runs (36 atoms): from 16 s (8 k-points) to 78 s (24 k-points, spin-polarised) on 4 vCPUs (Intel Xeon), summing to 2.1 min.", "r²SCAN single point (36 atoms, 96 k-points): 14 s on 16 vCPUs (Intel Xeon).", "r²SCAN relaxation (36 atoms, 24 k-points, 5 steps): 1.9 min on 4 vCPUs (Intel Xeon Platinum 8488C).", "B3LYP relaxation (36 atoms, 8 k-points, 8 steps): 7.2 min on 16 vCPUs (Intel Xeon).", "r²SCAN single point with band energies, 2 runs (36 atoms, 24 k-points): 13 s (bands at 11 k-points) and 29 s (bands at 57 k-points) on 16 vCPUs (Intel Xeon).", "B3LYP single point with band energies (36 atoms, 18 k-points, bands at 1 k-point): 5.1 min on 16 vCPUs (Intel Xeon).", "Together these used 3.8 vCPU-hours."]}}